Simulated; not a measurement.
{"material": "amorphous Ge₃₅Sb₂₄Te₂₉S₁₂", "family": "infrared chalcogenide glasses", "design": {"base": "Ge", "second": "Te", "second_percent": 29, "third": "S", "third_percent": 12, "fourth": "Sb", "fourth_percent": 24}, "nominal_atomic_percent": {"Ge": 35.0, "S": 12.0, "Sb": 24.0, "Te": 29.0}, "method": "One cell of this glass, which learned potentials quenched from the melt and DFT then relaxed. One cell's values scatter about the glass's. The melts were cooled under a load, which was chosen to bring six trial glasses near their measured densities. So fast a quench leaves more disorder than a real glass has, and the composition may really crystallise or unmix. VASP then calculated the cells in r²SCAN+rVV10 at one k-point, without spin. A cell counts as relaxed if no force is over 0.15 eV/Å. A learned potential proposes how the ions follow a strain or a field, and directions in which it slides are pinned. That can leave one cell's modulus a fifth too high. The moduli are Voigt's averages, an upper bound. Neighbours are counted within 0.4 Å of the sum of their covalent radii but not across four-membered rings, and their means are over the atoms. The mean bond length averages each kind of bond's median. The formation energy is from the elements' crystals and molecules, whose runs had their own cutoff and k-meshes, with no correction. The electrons' responses are plain r²SCAN's. The spectrum is of independent electrons on a finer mesh, with the empty bands raised by HSE06's shift. Tauc's line is fitted where α is 100,000 to 400,000 per cm. The index is at 1550 nm, from that spectrum alone. The index leaves out the defects' absorption, below the Tauc gap or under 0.25 eV in r²SCAN. A nearly gapless cell's index can be a fifth from the others'.", "check_against_measurements": {"summary": "Against measurements on chalcogenide films and glasses, this method's mean error, and its root-mean-square error in a change, were: density 3% low and 4% (32 cases, and 1 with no value); Young's modulus 14% low and 20% (32 cases); index 7% high and 11% (18 cases); dielectric constant κ 4% high and 24% (8 cases, and 2 with no value); Tauc gap 22% low and 29% (27 cases). Over amorphous materials of all sorts, they were 1% high and 2% for 50 bond lengths, and 1% high and 13% for 53 coordination numbers. Between like materials the Tauc gap did no better than predicting no change. There were too few cases to judge dielectric constant κ. No formation energy or thermal conductivity was compared.", "properties": {"density": {"bar": "met", "least_change_taken_as_resolved": "10%"}, "Young's modulus": {"bar": "missed, with an error in a change of 20%, against a bar of 13% and 44% for predicting no change", "least_change_taken_as_resolved": "22%"}, "refractive index": {"bar": "missed, with an error in a change of 11%, against a bar of 3.5% and 22% for predicting no change", "least_change_taken_as_resolved": "13%"}, "mean bond length": {"bar": "missed, with an error in a change of 2.7% among films, against a bar of 2% and 22% for predicting no change", "least_change_taken_as_resolved": "4%"}, "mean coordination number": {"bar": "missed, with an error in a change of 13% (15% among films), against a bar of 10% and 69% for predicting no change", "least_change_taken_as_resolved": "17%"}}, "failed": {"Tauc gap, between like materials": "an error in a change of 29%, against a bar of 9% and 24% for predicting no change"}}, "atoms_in_the_cell": {"Ge": 35, "S": 12, "Sb": 24, "Te": 29}, "density_g_per_cm3": 5.364, "youngs_modulus_gpa": 30.435, "mean_coordination": 3.0, "mean_bond_length_angstrom": 2.691, "formation_energy_ev_per_atom": 0.03, "static_dielectric_constant": 34.4, "refractive_index": 4.795, "tauc_gap_ev": 0.516, "bulk_modulus_gpa": 20.702, "shear_modulus_gpa": 12.126, "electronic_dielectric_constant": 18.691, "hse06_gap_between_levels_at_gamma_ev": 0.626, "failures": [], "structure_from_the_learned_potential": {"cubic_cell_side_angstrom": 14.261, "positions_angstrom": {"Ge": [[1.535, 11.682, 0.349], [6.522, 2.151, 6.55], [9.094, 10.557, 12.719], [0.708, 1.162, 5.501], [2.538, 7.459, 4.893], [3.726, 13.578, 7.391], [2.058, 13.229, 12.782], [10.908, 10.304, 4.151], [3.716, 8.782, 6.877], [5.808, 6.23, 4.714], [9.346, 10.914, 8.382], [5.424, 6.35, 8.923], [1.725, 1.239, 13.763], [2.139, 6.138, 0.664], [1.553, 12.033, 10.656], [1.319, 13.13, 2.296], [5.673, 10.336, 8.568], [8.042, 13.529, 13.667], [3.428, 10.307, 0.982], [13.959, 4.609, 5.167], [4.175, 9.374, 13.074], [10.853, 11.073, 1.251], [12.58, 1.513, 8.402], [0.51, 3.586, 11.797], [12.946, 1.089, 4.029], [1.115, 7.064, 11.446], [9.067, 13.584, 3.267], [4.834, 14.138, 1.161], [6.933, 13.932, 6.154], [7.731, 7.418, 11.51], [8.331, 3.767, 9.964], [9.136, 7.905, 1.396], [13.909, 5.342, 8.697], [7.156, 0.271, 9.862], [1.739, 12.333, 8.197]], "S": [[10.838, 8.035, 3.24], [3.41, 6.761, 8.056], [7.623, 9.487, 7.521], [5.972, 8.169, 10.127], [0.428, 4.27, 3.058], [0.704, 3.176, 6.599], [6.815, 14.073, 3.876], [5.435, 12.233, 6.689], [10.539, 9.142, 14.153], [13.956, 10.475, 14.172], [7.502, 1.123, 11.978], [1.513, 5.058, 10.164]], "Sb": [[7.388, 4.659, 13.553], [6.367, 2.312, 1.214], [2.576, 1.145, 1.933], [3.53, 4.938, 4.602], [8.632, 1.891, 8.162], [11.037, 1.615, 5.824], [12.618, 3.149, 2.32], [3.81, 4.297, 1.774], [13.644, 8.937, 1.791], [2.681, 12.178, 4.355], [11.292, 6.44, 11.384], [4.425, 2.955, 8.074], [4.976, 11.806, 2.637], [13.084, 14.033, 11.621], [7.841, 10.028, 5.001], [10.765, 0.156, 9.964], [9.831, 2.359, 11.725], [9.438, 7.549, 5.296], [3.34, 0.678, 5.111], [12.954, 13.194, 2.473], [7.539, 2.477, 3.973], [2.159, 8.32, 2.286], [5.796, 6.343, 0.975], [5.675, 4.164, 10.443]], "Te": [[4.44, 0.593, 9.64], [3.233, 3.018, 12.728], [11.363, 4.373, 5.215], [9.345, 12.931, 6.387], [9.017, 1.197, 1.076], [3.819, 6.714, 12.95], [13.864, 13.502, 7.059], [12.255, 3.835, 10.453], [9.482, 5.967, 9.168], [7.056, 5.773, 6.945], [9.877, 5.438, 0.273], [6.761, 9.16, 13.55], [5.598, 8.725, 3.913], [10.691, 12.771, 13.293], [13.299, 11.43, 10.541], [0.715, 1.299, 10.01], [13.229, 7.785, 9.777], [8.238, 11.394, 1.857], [0.05, 7.109, 5.724], [7.778, 5.403, 3.267], [9.751, 9.091, 10.634], [13.428, 1.765, 14.147], [14.056, 5.983, 13.694], [11.237, 9.286, 6.73], [2.995, 9.827, 10.719], [7.344, 11.974, 10.337], [13.579, 10.808, 4.042], [4.652, 13.063, 12.996], [1.306, 9.815, 7.635]]}}, "structure_relaxed_by_dft": {"cubic_cell_side_angstrom": 14.352, "positions_angstrom": {"Ge": [[1.567, 11.638, 0.371], [6.331, 2.341, 6.478], [9.039, 10.846, 12.764], [0.657, 1.124, 5.452], [2.478, 7.427, 4.981], [3.675, 13.674, 7.344], [2.107, 13.102, 12.817], [10.947, 10.405, 4.436], [3.694, 8.849, 6.88], [5.777, 6.329, 4.874], [9.42, 11.033, 8.439], [5.438, 6.456, 8.978], [2.006, 1.046, 13.785], [2.105, 6.228, 0.785], [1.459, 11.987, 10.684], [1.421, 13.188, 2.251], [5.687, 10.5, 8.521], [8.23, 13.402, 14.161], [3.402, 10.188, 1.034], [14.1, 4.481, 5.227], [4.162, 9.554, 13.091], [11.236, 11.053, 1.025], [12.614, 1.615, 8.287], [0.828, 3.508, 12.002], [12.973, 1.062, 3.98], [0.941, 7.095, 11.844], [9.367, 13.895, 3.406], [5.342, 13.775, 0.87], [6.895, 14.186, 6.045], [7.712, 7.565, 11.545], [8.362, 3.872, 9.965], [9.132, 8.15, 1.387], [13.758, 5.113, 9.161], [7.156, 0.357, 9.755], [1.697, 12.426, 8.238]], "S": [[10.844, 8.218, 3.303], [3.432, 6.8, 8.082], [7.665, 9.571, 7.546], [5.968, 8.316, 10.127], [0.6, 3.994, 3.182], [0.72, 3.058, 6.677], [7.014, 0.023, 3.753], [5.462, 12.411, 6.664], [10.491, 9.21, 14.094], [14.132, 10.402, 14.126], [7.417, 1.126, 11.86], [1.454, 5.219, 10.415]], "Sb": [[7.448, 4.72, 13.836], [6.732, 2.494, 1.264], [3.113, 0.812, 1.746], [3.541, 4.952, 4.651], [8.515, 2.093, 8.019], [11.021, 1.483, 5.791], [12.819, 3.149, 2.255], [3.75, 4.391, 1.826], [13.531, 9.06, 1.738], [2.685, 12.167, 4.348], [11.115, 6.576, 11.563], [4.318, 3.091, 8.222], [4.973, 11.658, 2.633], [13.159, 14.224, 11.531], [7.856, 10.142, 5.079], [10.803, 0.215, 9.906], [9.693, 2.286, 11.719], [9.477, 7.633, 5.362], [3.304, 0.623, 5.045], [13.132, 13.31, 2.347], [7.786, 2.824, 3.99], [1.984, 8.369, 2.407], [5.699, 6.465, 1.02], [5.67, 4.275, 10.521]], "Te": [[4.419, 0.62, 9.616], [3.496, 2.876, 12.746], [11.508, 4.258, 5.15], [9.265, 13.051, 6.373], [9.287, 1.314, 1.033], [3.754, 6.795, 13.121], [13.889, 13.631, 7.109], [12.325, 3.961, 11.26], [9.645, 6.021, 9.155], [7.071, 5.753, 7.045], [9.921, 5.617, 0.49], [6.726, 9.192, 13.584], [5.545, 8.82, 4.094], [10.944, 12.861, 13.359], [13.25, 11.59, 10.448], [0.772, 1.459, 9.992], [13.232, 7.739, 10.042], [8.679, 11.638, 1.965], [0.004, 6.985, 5.794], [7.804, 5.709, 3.362], [9.708, 9.27, 10.672], [13.782, 1.504, 14.347], [14.106, 5.818, 14.09], [11.375, 9.289, 6.865], [2.821, 9.744, 10.696], [7.34, 12.121, 10.224], [13.641, 10.903, 4.022], [4.672, 12.725, 12.792], [1.231, 9.892, 7.705]]}}, "run_times": ["melt and quench on a learned NEP in LAMMPS, and an anneal on PET-MAD-S 1.6, 6 runs (100 atoms): 1,374 to 1,559 s each on 4 vCPUs (AMD EPYC).", "r²SCAN+rVV10 relaxation in VASP, 6 runs (100 atoms): 530 to 964 s each on 16 vCPUs (AMD EPYC, Intel Xeon).", "r²SCAN response to a field in VASP, 4 runs (100 atoms): 1,562 to 4,018 s each on 16 vCPUs (AMD EPYC, Intel Xeon).", "r²SCAN+rVV10 force constants in VASP, 4 runs (100 atoms): 652 to 1,022 s each on 16 vCPUs (AMD EPYC).", "r²SCAN+rVV10 elastic constants in VASP, 6 runs (100 atoms): 832 to 1,466 s each on 16 vCPUs (AMD EPYC, Intel Xeon).", "HSE06 levels in VASP, 4 runs (100 atoms): 146 to 230 s each on 16 vCPUs (AMD EPYC, Intel Xeon).", "r²SCAN optical spectrum in VASP, 4 runs (100 atoms): 498 to 635 s each on 16 vCPUs (AMD EPYC, Intel Xeon)."]}